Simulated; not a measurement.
{"material": "amorphous Al₆₁Mg₁₇Ge₁₄Si₈ oxide", "nominal_atomic_percent": {"Al": 24.16, "Ge": 5.54, "Mg": 6.73, "O": 60.4, "Si": 3.17}, "how_its_cells_were_made": "The learned potential PET-MAD-S 1.6 cooled 6 melts of about 99 atoms (starting temperature 3000 to 3400 K) at 65 to 74 K/ps, with its pressure corrected to DFT's, to 45% of their starting temperature, and then to 300 K in a few ps. VASP, in r²SCAN+rVV10 without spin, then relaxed each glass's atoms and volume at 0 K. Springs kept the hot anions from pairing. So fast a quench leaves more disorder than a real glass has, and the composition may really crystallise or unmix.", "cell": "Number 1 of 6. One cell's values scatter about the glass's.", "atoms_in_the_cell": {"Al": 24, "Ge": 6, "Mg": 7, "O": 61, "Si": 3}, "structure": {"method": "A learned potential's quench, last relaxed in r²SCAN+rVV10 by our DFT code.", "cubic_cell_side_angstrom": 10.37, "positions_angstrom": {"Al": [[2.29, 4.41, 1.92], [6.87, 2.71, 2.59], [5.63, 3.73, 8.61], [7.79, 5.54, 3.76], [0.35, 9.25, 9.5], [0.01, 5.68, 1.97], [6.98, 10.33, 4.3], [0.2, 1.71, 9.0], [8.79, 2.5, 5.51], [1.4, 2.99, 6.43], [4.11, 9.3, 3.16], [9.9, 0.59, 3.54], [8.97, 4.85, 6.43], [2.84, 3.06, 9.46], [5.09, 7.01, 5.5], [9.89, 3.06, 2.45], [5.24, 7.01, 8.7], [5.02, 4.87, 3.84], [0.82, 5.8, 4.8], [6.7, 9.18, 9.56], [4.46, 9.46, 6.23], [5.88, 0.76, 7.77], [2.37, 0.18, 7.54], [1.59, 8.97, 4.92]], "Ge": [[3.13, 5.2, 6.95], [1.49, 8.04, 1.94], [8.52, 9.77, 6.79], [8.73, 6.61, 9.29], [8.47, 3.81, 10.32], [7.07, 8.32, 2.14]], "Mg": [[8.8, 0.44, 1.05], [9.33, 8.09, 4.31], [2.4, 5.99, 9.79], [3.37, 9.24, 10.12], [1.99, 1.12, 1.34], [6.01, 2.52, 5.53], [0.62, 7.34, 7.43]], "O": [[7.17, 9.81, 7.95], [9.29, 5.9, 7.79], [4.05, 5.5, 2.4], [1.03, 7.42, 5.46], [1.41, 5.29, 3.27], [8.41, 10.19, 2.99], [7.11, 1.78, 4.08], [2.74, 4.32, 0.21], [6.23, 6.05, 4.64], [9.12, 4.72, 2.87], [7.66, 3.89, 5.7], [6.96, 4.2, 9.6], [1.61, 4.78, 5.99], [1.59, 6.5, 1.07], [7.14, 7.28, 9.06], [5.97, 9.47, 2.97], [2.66, 9.68, 6.05], [2.35, 6.44, 7.94], [7.87, 9.05, 5.32], [10.35, 7.45, 2.65], [0.13, 1.24, 2.0], [8.34, 2.68, 1.4], [5.07, 8.61, 9.5], [10.15, 7.59, 9.59], [3.79, 0.52, 0.66], [9.01, 5.5, 0.32], [5.77, 0.29, 5.79], [6.12, 6.97, 1.51], [4.56, 3.18, 4.34], [7.69, 9.13, 0.68], [5.04, 7.82, 7.04], [4.16, 0.24, 7.74], [4.56, 2.67, 9.66], [0.11, 9.8, 4.63], [9.34, 5.94, 5.07], [4.28, 6.38, 10.17], [7.97, 7.28, 3.17], [1.91, 9.3, 8.68], [3.95, 5.64, 5.42], [4.88, 5.23, 7.95], [8.54, 1.09, 6.43], [9.51, 3.07, 9.18], [2.26, 2.18, 5.13], [4.47, 8.43, 4.7], [5.96, 2.48, 7.45], [1.12, 1.45, 7.45], [6.15, 0.67, 9.68], [2.27, 8.88, 3.31], [2.69, 2.75, 2.52], [2.73, 3.56, 7.74], [0.55, 4.0, 1.39], [3.77, 0.64, 3.57], [1.36, 9.33, 0.76], [6.56, 4.36, 3.0], [5.73, 1.98, 1.59], [3.81, 8.15, 1.67], [1.71, 1.84, 9.89], [9.72, 2.28, 4.05], [9.75, 0.32, 9.68], [10.01, 3.41, 6.44], [9.89, 9.01, 7.48]], "Si": [[5.06, 1.42, 0.28], [4.55, 6.7, 1.35], [3.31, 2.15, 3.92]]}}, "density": {"method": "The volume that VASP's r²SCAN+rVV10 gave after the learned potential's quench.", "known_error": "It was 4% from the measured density (root mean square) in 45 oxide glasses and dense films.", "g_per_cm3": 3.45}, "thermal_conductivity": {"method": "Calculated by the harmonic theory of Allen and Feldman, in r²SCAN+rVV10 without spin, by our plane-wave PAW DFT code. That relaxed the cell's atoms again at its volume, to 0.003 eV/Å, and found its force constants by perturbation theory, at 500 eV and Γ. They were interpolated to 4×4×4 wavevectors, with the long-ranged forces of the Born charges. A mode's diffusivity sums its couplings to the others by the heat flux, and we gave that sum's delta function a Gaussian's standard deviation of 1.4 meV, which is four spacings of the lower half of the modes. The modes have Bose–Einstein statistics, and the structure is frozen at every temperature. Anharmonicity, the long free paths of sound waves, any electrons' heat and a film's interfaces are left out.", "known_error": "It usually reads low, and it failed its check on films. For about 55 bulk oxide glasses at room temperature, it gave a median 0.8 of the measured value, and 0.65 to 1.1 for eight in ten. About a quarter of those were measured as diffusivities, which we multiplied by our own heat capacities. For 19 oxide and nitride films the median was 0.8 too, but that range was 0.5 to 1.6, and it predicted the changes between one laboratory's films no better than assuming none. In–Zn and In–Ga–Zn oxides read 0.45 to 0.75, and no oxide of Hf or Zr could be checked. Other temperatures are nearly unchecked, and the cold values can be much lower still, as Si₃N₄'s was at 100 K.", "at_300_k_w_per_m_k": 1.34, "along_x_y_and_z_at_300_k_w_per_m_k": [1.28, 1.35, 1.4], "by_temperature_w_per_m_k": {"100 K": 0.569, "150 K": 0.863, "200 K": 1.08, "250 K": 1.23, "300 K": 1.34, "400 K": 1.48, "500 K": 1.56, "600 K": 1.61}}, "dielectric_response": {"method": "Perturbation theory in r²SCAN+rVV10 by our DFT code, on a shifted 2×2×2 mesh, with the ions' part from the harmonic modes at Γ. One soft mode can dominate that part in a cell.", "known_error": "These weren't themselves checked against measurements. In 356 oxide cells both constants were a median 2% above those of a method in VASP, whose static constant erred by about 25% against measured oxides. That one was 1.6 to 1.8 times too high for five of nine films with much La or Zr, and only 0.4 to 0.6 of the four highest measured constants, those of Nb₂O₅, SrTa₂O₆, LaLuO₃ and a bismuth borate.", "electronic_dielectric_constant": 2.89, "static_dielectric_constant": 10.2, "mean_born_charges_e": {"Al": 2.81, "Ge": 3.34, "Mg": 2.07, "O": -1.83, "Si": 3.21}}, "run_times": ["r²SCAN+rVV10 relaxation, perturbation theory with a field and Allen–Feldman sums in our DFT code (101 atoms): 379 s on 16 vCPUs (AMD EPYC)."]}